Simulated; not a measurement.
{"formula": "SrS", "space_group": "Fm-3m", "property": "point defect", "of": {"defect": "Sr vacancy"}, "method": {"name": "HSE06 supercell at one k-point, with the atoms held where r²SCAN+rVV10 left them after a search in PBEsol, and corrected for its size", "program": "VASP 6.6.1, with our DFT code for the band gap and the permittivities, and pydefect 0.10.1 for the correction", "known_error": "This sort of defect wasn't checked systematically, but donors' levels deeper than 0.1 eV were 0.3 eV from measured ones on average, and anion vacancies' 0.5 eV; it binds localised holes less deeply than our study in r²SCAN, by up to 2 eV in the widest gaps."}, "notes": ["Charges from +4 to −2 were calculated, in a supercell of 54 atoms whose images lie 12.8 Å apart. There, at one mean-value k-point, away from Γ, VASP relaxed 40 defect structures with PBEsol, and then, with r²SCAN+rVV10, the best at each charge that the defect held. A relaxation stops, often at its first step in the second functional, once it is predicted to gain under 4 meV more in the first or 8 meV in the second, and that gain is counted. One that runs out of steps may have up to 50 meV left. The size correction (after Kumagai and Oba) uses a static permittivity of 10.2.", "At a charge of 0 or above, the vacancy's holes can bond the anions around it in many ways. So further starting structures brought those anions together, or moved one towards the empty site. The most promising new structures, if any, were also relaxed in r²SCAN+rVV10, and count where it finds them clearly lower. A still lower one isn't ruled out.", "Only the nearest neighbours are listed, so longer bonds may be left out.", "The remaining notes are on the crystal's structure and ground state.", "The gap in r²SCAN+rVV10 is typically 20 to 30% too narrow, by our tests."], "caution": "Some of these results are doubtful; see the notes after them.", "structure": {"cell": {"a": 6.016}, "sites": [["Sr", "4a", 0, 0, 0], ["S", "4b", 0.5, 0.5, 0.5]], "relaxed_in": "r²SCAN+rVV10", "starting_structure": "a measured one from the Crystallography Open Database"}, "values": {"host_band_gap_eV": 3.45, "stable_charges": [2, -2], "transition_levels": [{"charges": "+2/-2", "above_valence_band_eV": 0.84, "below_conduction_band_eV": 2.6}]}, "ground_state": {"method": "r²SCAN+rVV10", "program": "our DFT code", "energy_above_hull_meV_per_atom": 0, "magnetic_order": "none"}, "notes_on_the_results": {"notes": ["VASP then ran HSE06 on seven of the defect's structures and on the perfect cell, with the atoms held. Those are the states that were stable in r²SCAN or might become so, and the hybrid hasn't tested any other charge. The valence-band top is the perfect cell's highest level, moved by r²SCAN's step from its k-point to the true top, and the gap of 3.4 eV is HSE06's by our DFT code.", "As the Fermi level rises through the gap, the defect's charge goes from +2 to −2. (+2/−2) lies 0.84 eV above the valence-band top and 2.60 eV below the conduction-band bottom. It takes more than one electron at once (negative U), and there the charge +1 lies 0.30 eV higher, 0 lies 0.15 eV higher and −1 lies 0.21 eV higher.", "Counting from the valence-band top, the study from r²SCAN+rVV10's energies, in the same gap, has (+2/−1) unsettled at 0.61 eV; (−1/−2) at 1.13 eV. That study's energy at a charge of −1 isn't plain r²SCAN's, whose self-interaction tends to spread a carrier. The trapped hole's energy is taken from its orbital, as calculated in the same structure without that carrier.", "At a charge of −2, its 6 nearest S (at first 3.01 Å away) move about 0.1 Å outwards. At a charge of +2, one S atom nearby moves 2.6 Å, into the empty site, and then has 2 S at 2.12 Å.", "With self-interaction taken out, the study in r²SCAN traps a hole 1.13 eV from the valence-band top, at a charge of −1. Methods can differ by half an eV or more on such a carrier, even on one structure.", "HSE06 often makes so wide a gap too narrow, by a few tenths of an eV or, in the widest, by over 2 eV, so levels may lie further from one edge or both than is given, and one just inside the true gap may be missed."]}, "run_times": {"this_property": ["Our DFT code, r²SCAN single point, 2 runs (2 atoms): 4 s (9×9×9 k-mesh) and 6 s (6×6×6 k-mesh) on 4 vCPUs (AMD EPYC).", "Our DFT code, r²SCAN single point with band energies, 3 runs (2 atoms): from 4 s (6×6×6 k-mesh, bands at 46 k-points) to 4 s (7×7×7 k-mesh, bands at 4 k-points) on 4 vCPUs (AMD EPYC), summing to 12 s.", "Our DFT code, HSE06 single point (2 atoms, 6×6×6 k-mesh): 4 s on 16 vCPUs (AMD EPYC).", "Our DFT code, r²SCAN DFPT Γ-point phonons, permittivity and Born charges with their ground state (2 atoms, 6×6×6 k-mesh, further k-points of its own for the field's response): 7 s on 4 vCPUs (AMD EPYC).", "pydefect, finite-size charge corrections, 52 runs: 2 to 3 s each on 4 vCPUs, summing to 2.2 min.", "Its runs, timed or not, include those on the perfect crystal, and the semilocal search for the defect's structures."]}}